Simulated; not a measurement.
{"property": "energy of a planar fault", "host": "ZnTe", "host_structure": "zinc-blende", "fault": "intrinsic stacking fault on (1 1 1)", "condition": "+2% of biaxial strain", "series": ["The intrinsic stacking fault on (1 1 1) in zinc-blende ZnTe, by biaxial strain"], "definition": "The energy is the excess over the perfect crystal, for each unit of the fault's area. The strain lies in the fault's plane, and the crystal is free along the normal.", "method": "r²SCAN, with plane waves and PAW, in a periodic cell of 28 atoms with no vacuum, and one fault in its 49 Å. The stacking defines the structure, so none was searched for. The atoms and the cell relaxed along the normal, keeping the threefold symmetry. The plane waves faded out smoothly about a cutoff of 360 eV, with Gaussian smearing of 0.01 eV, and energies are taken to zero width. It was relaxed on 6×6×1 k-points, and its energy is on 11×11×1. The DFT code's search for lower electronic states ran on each final structure, and included magnetic ones. HSE06, PBEsol and LDA repeated it as single points on r²SCAN's structures, at 300, 300 and 300 eV. The structures were scaled by 0.992 for PBEsol and 0.981 for LDA, which brings the pure host to that functional's own volume. HSE06 took the coarser mesh, and its energies add r²SCAN's change from that to the finer one. TASK gave band edges alone. There is no spin–orbit coupling, and no vibration or temperature. Neighbours are listed out to 3.23 Å, or to 1.22 times the nearest one's distance if that is more.", "known_errors": "Against measured intrinsic, I2 and single Shockley faults in 20 semiconductors, the median error was 10% (6 mJ/m²) in r²SCAN, 11% in HSE06, 18% in PBEsol and 29% in LDA. r²SCAN missed by a factor of 1.7 to 4.6 in ZnO, where it was low, and in GaN, InN, BeO, ZnS and ZnSe, where it was high. Other stackings' energies weren't checked. Cells half as long again moved 14 faults' energies by 1.2 mJ/m² (0.5%) on average, and at most by 9 (2.5%). The effect of strain or of carriers hasn't been checked against measurements.", "fault_energy_mJ_per_m2": {"r2SCAN": 29.7, "HSE06": 23.5, "PBEsol": 29.2, "LDA": 33.3}, "agreement": "The methods agree on the sign. They span 9.8, or 34% of their mean size.", "band_edges": {"about": "These are one-electron levels of the repeated cell, with no exciton. Each shift is from the perfect crystal's edge, aligned by the atoms' potentials midway between faults, and a narrowing over the gap means that the bands overlap. r²SCAN looked for the edges at the crystal's valleys and along lines of the plane's zone, and the other functionals took its best k-points, which are in the cell's first two reciprocal vectors. A share is a level's within 4 Å of a fault's middle, where 21% of the atoms lie. A level that the fault binds weakly or repels depends on the faults' spacing, and on the field that their steps of potential leave between them. A shift away from the gap comes from the repetition, and a lone fault has none. Against 12 measured falls of an exciton's energy at stacking faults, HSE06's narrowing had a median error of 23% (0.03 eV). It was within 15% for six of seven faults in 4H-SiC and 78% too large for the (4,1) fault, and 31 to 52% too small in GaN, ZnO and GaAs. Other boundaries' levels weren't checked. Cells half as long again moved five narrowings by 0.02 eV (14%) on average, and more than doubled 3C-SiC's, which is polar.", "HSE06": {"perfect_gap_eV": 1.962, "narrowing_eV": -0.016, "last_filled_level": {"shift_eV": -0.008, "share_near_a_fault": 0.2, "k_in_the_plane": [0.0, 0.0]}, "first_empty_level": {"shift_eV": 0.008, "share_near_a_fault": 0.18, "k_in_the_plane": [0.0, 0.0]}}, "r2SCAN": {"perfect_gap_eV": 1.533, "narrowing_eV": -0.017, "last_filled_level": {"shift_eV": -0.008, "share_near_a_fault": 0.2, "k_in_the_plane": [0.0, 0.0]}, "first_empty_level": {"shift_eV": 0.009, "share_near_a_fault": 0.18, "k_in_the_plane": [0.0, 0.0]}}, "TASK": {"perfect_gap_eV": 2.39, "narrowing_eV": -0.016, "last_filled_level": {"shift_eV": -0.007, "share_near_a_fault": 0.2, "k_in_the_plane": [0.0, 0.0]}, "first_empty_level": {"shift_eV": 0.009, "share_near_a_fault": 0.18, "k_in_the_plane": [0.0, 0.0]}}, "agreement_on_the_narrowing": "The methods agree on the sign. They span 0.001, or 6% of their mean size."}, "rise_in_an_electron's_potential_energy_across_the_fault_towards_the_cation_face_eV": {"r2SCAN": -0.009, "HSE06": -0.005, "PBEsol": -0.011, "LDA": -0.019}, "at_the_fault_r2SCAN": {"energy_for_each_cell_of_the_plane_meV": 31.3, "area_of_that_cell_ang2": 16.84, "on_the_coarser_mesh_mJ_per_m2": 29.6, "expansion_along_the_normal_ang": 0.046, "layers_by_cubic_or_hexagonal_stacking": "cccccchhcccccc", "nearest_inequivalent_atoms": [{"element": "Te", "height_ang": -3.93, "stacking": "cubic", "neighbours_ang": "1 Zn at 2.650, 3 Zn at 2.683", "bader_charge_e": -0.62}, {"element": "Zn", "height_ang": -3.09, "stacking": "hexagonal", "neighbours_ang": "1 Te at 2.661, 3 Te at 2.683", "bader_charge_e": 0.62}, {"element": "Te", "height_ang": -0.43, "stacking": "hexagonal", "neighbours_ang": "1 Zn at 2.661, 3 Zn at 2.685", "bader_charge_e": -0.62}, {"element": "Zn", "height_ang": 0.43, "stacking": "hexagonal", "neighbours_ang": "1 Te at 2.659, 3 Te at 2.685", "bader_charge_e": 0.62}, {"element": "Te", "height_ang": 3.09, "stacking": "hexagonal", "neighbours_ang": "1 Zn at 2.659, 3 Zn at 2.683", "bader_charge_e": -0.62}, {"element": "Zn", "height_ang": 3.93, "stacking": "cubic", "neighbours_ang": "1 Te at 2.649, 3 Te at 2.683", "bader_charge_e": 0.62}]}, "perfect_crystal_r2SCAN": {"space_group": "F-43m (216)", "unstrained_cell_to_which_the_indices_refer": {"a_ang": 6.114, "b_ang": 6.114, "c_ang": 6.114, "alpha": 90.0, "beta": 90.0, "gamma": 90.0}, "bulk_modulus_at_fixed_shape_and_sites_GPa": 50, "unstrained_gap_eV": 1.8, "stress_xx_yy_zz_GPa_tension_positive": [2.0, 2.0, 0.0], "atoms": [{"element": "Te", "neighbours_ang": "1 Zn at 2.651, 3 Zn at 2.681", "bader_charge_e": -0.62}, {"element": "Zn", "neighbours_ang": "1 Te at 2.651, 3 Te at 2.681", "bader_charge_e": 0.62}]}, "structure_r2SCAN": {"space_group": "P3m1 (156)", "cell_ang": [[4.41, 0.0, 0.0], [2.205, 3.819, 0.0], [0.0, 0.0, 48.913]], "atoms_ang": ["Zn 0.000 0.000 -0.023", "Te 0.000 0.000 2.628", "Zn 4.410 2.546 3.468", "Te 4.410 2.546 6.118", "Zn 2.205 1.273 6.958", "Te 2.205 1.273 9.609", "Zn 0.000 0.000 10.449", "Te 0.000 0.000 13.100", "Zn 4.410 2.546 13.940", "Te 4.410 2.546 16.590", "Zn 2.205 1.273 17.430", "Te 2.205 1.273 20.080", "Zn 0.000 0.000 20.928", "Te 0.000 0.000 23.589", "Zn 2.205 1.273 24.442", "Te 2.205 1.273 27.102", "Zn 0.000 0.000 27.948", "Te 0.000 0.000 30.597", "Zn 4.410 2.546 31.437", "Te 4.410 2.546 34.088", "Zn 2.205 1.273 34.928", "Te 2.205 1.273 37.578", "Zn 0.000 0.000 38.418", "Te 0.000 0.000 41.069", "Zn 4.410 2.546 41.909", "Te 4.410 2.546 44.560", "Zn 2.205 1.273 45.400", "Te 2.205 1.273 48.050"]}, "run_times": ["r²SCAN relaxation of the perfect crystal, in the DFT code (2 atoms): 9 s on 8 vCPUs (AMD EPYC).", "r²SCAN relaxation of a fault, with single points of it and of the perfect crystal, in the DFT code (28 atoms): 291 s on 16 vCPUs (Intel Xeon).", "HSE06 single points on r²SCAN's structures, in the DFT code (28 atoms): 1,033 s on 16 vCPUs (Intel Xeon).", "PBEsol search for the perfect crystal's volume, in the DFT code (2 atoms): 5 s on 8 vCPUs (AMD EPYC).", "PBEsol single points on r²SCAN's structures, in the DFT code (28 atoms): 88 s on 16 vCPUs (Intel Xeon).", "LDA search for the perfect crystal's volume, in the DFT code (2 atoms): 3 s on 8 vCPUs (AMD EPYC).", "LDA single points on r²SCAN's structures, in the DFT code (28 atoms): 82 s on 16 vCPUs (AMD EPYC).", "TASK single points on r²SCAN's structures, in the DFT code (28 atoms): 350 s on 16 vCPUs (Intel Xeon)."]}